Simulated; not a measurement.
{"pair": "S–W", "atomic_numbers": [16, 74], "series": ["Short-range repulsion between S and another atom", "Short-range repulsion between W and another atom"], "about": "The energy of two neutral atoms as they're pushed together, over that of the separate atoms in the same method. It sets how an ion scatters and slows in plasma etching, sputtering and implantation. Each value is that of the lowest electronic state found with the nuclei at rest. A real collision can be too fast to stay in that state, and can eject electrons, and in a solid the neighbours change the last few eV.", "method": "All-electron calculations in PySCF, spin-unrestricted, with scalar relativity (spin-free X2C), Gaussian nuclei, density fitting and no spin–orbit coupling. The basis is Dyall's uncontracted all-electron triple-zeta one, to which we added even-tempered diffuse functions, and d and f functions in its gaps. It has no counterpoise correction. Of the functionals, r²SCAN is the main one, and only ωB97M-V has a term for dispersion.", "search": "At each distance r²SCAN searched the spins and the numbers of filled σ, π, δ and φ orbitals, in the like double-zeta basis, with real orbitals and the symmetry C2v. It moved one electron at a time, tried the neighbouring distances' configurations and orbitals, and tried opposite spins on the two atoms. The other methods ranked up to twelve of its configurations within 2 eV of its lowest, in that basis. Its own lowest few and each of theirs were then run in the triple-zeta basis, where each method gives its lowest. They all start from r²SCAN's orbitals, so they can miss a state that it puts higher or lacks, as where Hartree–Fock would part the two spins further, or slide into another of the same symmetry. No solution's stability was tested, so one may be a saddle point, and too high. For each free atom, up to eight within 2 eV were run in every method. A d-block atom was also run from every high-spin filling of its s and d orbitals, and of their hybrids. Under about 100 eV, Hartree–Fock then made a like search of its own for the pair, and gives the lower of its two results. MP2 and CCSD(T) weren't run on that search's states.", "correlated_methods": "CCSD(T) is unrestricted MP2 in the triple-zeta basis, plus the difference between CCSD(T) and MP2 in the double-zeta one, without its highest empty orbitals. For the pair it's the lowest over the configurations that are lowest in r²SCAN, ωB97M-V or MP2. A run with an amplitude over 0.6 has broken down, and isn't counted, for the pair or for an atom. CCSD(T) also needs the same Hartree–Fock determinant in both bases. So under 100 eV it isn't given where a jump in the difference between their MP2 correlation energies suggests otherwise, as at about 0.2% of points. MP2 and CCSD(T) correlate the outer 34 of the 90 electrons, and are given only at distances where a gap still lies between those and the rest. In MP2 tests of four heavy pairs that freeze shallow shells, that raised the repulsion by up to 4% at 20 to 110 eV, and by up to 16% at a few eV.", "formulas": "ZBL, Kr–C and Molière aren't calculations of this pair. They're the general screened Coulomb formulas that simulators of sputtering and implantation use, with the last two on Firsov's screening length, as in SDTrimSP's manual (Mutzke et al., report IPP 2019-02).", "numerical_checks": "A sample of 89 pairs was searched again, about twice as widely. Atoms with open d shells are the hardest to search, and there is one such atom in 39 of those pairs, and two in 14. Of the sample's 1845 distances, the second search was over 0.05 eV lower at 5 (at worst by 0.08 eV, for Mg–La at 2.2 Å, or 4% of its energy of 2.11 eV), and the first at 4 (at worst by 0.12 eV, for Br–Zr at 2 Å, or 7.1% of its energy of -1.67 eV). At 24 test geometries of 12 pairs, a much finer grid, exact integrals on the same density, and dropping fewer nearly dependent functions each moved r²SCAN's repulsion by at most 0.004 eV, and at most 0.7%.", "lab_check": "This sort of pair hasn't been checked against measurements, which we have only for pairs of noble gases. Pairs of noble gases missed our check against 26 curves of 14 pairs, which were fitted to the scattering of fast beams between 1954 and 1974, and mostly come from one review (Leonas, Sov. Phys. Usp. 15, 266 (1973)). At the middles of those curves, from 0.4 to 78 eV, r²SCAN's closest approach is off by a mean 5.4% (the mark was 5%, the signed mean is +3.7% and the worst 13%), CCSD(T)'s by 5.4% and the ZBL formula's by 9.7%. In its changes between pairs, of a mean 0.61 Å, r²SCAN is off by 21% (the mark was a third), with the right sign in 219 of the 222 over 0.1 Å.", "doubts": ["All the methods lack spin–orbit coupling, which is strong in W. In rough tests of six pairs with W, Pt, Pb or Bi (smeared r²SCAN without spin, in the double-zeta basis), it raised the repulsion by 8 to 48% at 2 to 5 eV, and moved it by up to 5% near 35 eV, and by at most 0.6% over 200 eV. So the last few eV are probably too low, and the free atom's spin needn't be the real one's.", "Some of these results are doubtful; see the notes after them."], "free_atoms_in_r²SCAN": {"S": {"spin": 2, "highest_filled_level_eV": -6.39}, "W": {"spin": 6, "highest_filled_level_eV": -4.3}}, "energies_eV": [{"distance_Å": 0.25, "r²SCAN": 10916.7, "LDA": 10899.4, "PBE0": 10912.6, "ωB97M-V": 10915.9, "Hartree–Fock": 10919.4, "ZBL": 11782.6, "Kr–C": 11052.2, "Molière": 11200.5}, {"distance_Å": 0.3, "r²SCAN": 6951.3, "LDA": 6936.7, "PBE0": 6948.9, "ωB97M-V": 6951.7, "Hartree–Fock": 6957.4, "ZBL": 7592.4, "Kr–C": 7122.2, "Molière": 7515.5}, {"distance_Å": 0.35, "r²SCAN": 4648.6, "LDA": 4635.9, "PBE0": 4646.5, "ωB97M-V": 4649.0, "Hartree–Fock": 4653.9, "ZBL": 5110.1, "Kr–C": 4783.1, "Molière": 5274.0}, {"distance_Å": 0.4, "r²SCAN": 3222.8, "LDA": 3211.0, "PBE0": 3220.9, "ωB97M-V": 3223.2, "Hartree–Fock": 3228.9, "ZBL": 3558.3, "Kr–C": 3315.9, "Molière": 3817.8}, {"distance_Å": 0.45, "r²SCAN": 2275.4, "LDA": 2265.3, "PBE0": 2273.8, "ωB97M-V": 2275.6, "Hartree–Fock": 2280.8, "MP2": 2276.5, "CCSD(T)": 2277.4, "ZBL": 2546.3, "Kr–C": 2358.3, "Molière": 2825.7}, {"distance_Å": 0.5, "r²SCAN": 1631.7, "LDA": 1623.1, "PBE0": 1630.5, "ωB97M-V": 1631.8, "Hartree–Fock": 1636.3, "MP2": 1631.2, "CCSD(T)": 1632.2, "ZBL": 1863.0, "Kr–C": 1713.3, "Molière": 2125.9}, {"distance_Å": 0.6, "r²SCAN": 892.4, "LDA": 885.6, "PBE0": 891.9, "ωB97M-V": 892.6, "Hartree–Fock": 897.0, "MP2": 890.9, "CCSD(T)": 892.2, "ZBL": 1050.7, "Kr–C": 951.8, "Molière": 1245.5}, {"distance_Å": 0.7, "r²SCAN": 526.6, "LDA": 520.9, "PBE0": 526.6, "ωB97M-V": 527.1, "Hartree–Fock": 532.1, "MP2": 525.4, "CCSD(T)": 526.9, "ZBL": 624.5, "Kr–C": 557.3, "Molière": 753.2}, {"distance_Å": 0.8, "r²SCAN": 323.0, "LDA": 317.7, "PBE0": 323.1, "ωB97M-V": 323.4, "Hartree–Fock": 329.5, "MP2": 321.7, "CCSD(T)": 323.4, "ZBL": 385.8, "Kr–C": 339.2, "Molière": 465.6}, {"distance_Å": 0.9, "r²SCAN": 199.4, "LDA": 194.7, "PBE0": 199.5, "ωB97M-V": 199.7, "Hartree–Fock": 206.5, "MP2": 197.8, "CCSD(T)": 199.7, "ZBL": 245.7, "Kr–C": 212.6, "Molière": 292.5}, {"distance_Å": 1.0, "r²SCAN": 124.1, "LDA": 120.0, "PBE0": 124.3, "ωB97M-V": 124.3, "Hartree–Fock": 131.2, "MP2": 122.4, "CCSD(T)": 124.3, "ZBL": 160.5, "Kr–C": 136.1, "Molière": 186.1}, {"distance_Å": 1.1, "r²SCAN": 78.95, "LDA": 75.28, "PBE0": 79.08, "ωB97M-V": 79.02, "Hartree–Fock": 85.11, "MP2": 76.95, "CCSD(T)": 78.89, "ZBL": 107.1, "Kr–C": 88.57, "Molière": 119.6}, {"distance_Å": 1.2, "r²SCAN": 49.95, "LDA": 46.97, "PBE0": 50.17, "ωB97M-V": 50.12, "Hartree–Fock": 55.4, "MP2": 48.76, "CCSD(T)": 50.04, "ZBL": 72.8, "Kr–C": 58.37, "Molière": 77.51}, {"distance_Å": 1.3, "r²SCAN": 30.11, "LDA": 27.35, "PBE0": 30.23, "ωB97M-V": 30.01, "Hartree–Fock": 35.37, "MP2": 29.18, "CCSD(T)": 30.18, "ZBL": 50.36, "Kr–C": 38.85, "Molière": 50.58}, {"distance_Å": 1.4, "r²SCAN": 16.98, "LDA": 14.44, "PBE0": 17.09, "ωB97M-V": 16.84, "Hartree–Fock": 21.98, "MP2": 16.0, "CCSD(T)": 16.94, "ZBL": 35.4, "Kr–C": 26.06, "Molière": 33.21}, {"distance_Å": 1.5, "r²SCAN": 8.376, "LDA": 6.01, "PBE0": 8.475, "ωB97M-V": 8.191, "Hartree–Fock": 13.13, "MP2": 7.475, "CCSD(T)": 8.267, "ZBL": 25.24, "Kr–C": 17.6, "Molière": 21.91}, {"distance_Å": 1.6, "r²SCAN": 2.788, "LDA": 0.565, "PBE0": 2.881, "ωB97M-V": 2.562, "Hartree–Fock": 7.306, "MP2": 2.016, "CCSD(T)": 2.604, "ZBL": 18.24, "Kr–C": 11.94, "Molière": 14.52}, {"distance_Å": 1.8, "r²SCAN": -2.827, "LDA": -4.837, "PBE0": -2.741, "ωB97M-V": -3.113, "Hartree–Fock": 0.949, "MP2": -3.208, "CCSD(T)": -3.133, "ZBL": 9.865, "Kr–C": 5.573, "Molière": 6.452}, {"distance_Å": 2.0, "r²SCAN": -4.487, "LDA": -6.261, "PBE0": -4.296, "ωB97M-V": -4.681, "Hartree–Fock": -1.384, "MP2": -4.443, "CCSD(T)": -4.723, "ZBL": 5.549, "Kr–C": 2.635, "Molière": 2.902}], "closest_approach": {"about": "The turning point of a head-on collision with that energy in the centre-of-mass frame, by interpolating each method's energies.", "values": [{"energy_eV": 1, "distance_Å": {"r²SCAN": 1.645, "LDA": 1.59, "PBE0": 1.647, "ωB97M-V": 1.638, "Hartree–Fock": 1.797, "MP2": 1.626, "CCSD(T)": 1.639, "ZBL": 2.66, "Kr–C": 2.263, "Molière": 2.271}, "formulas'_errors_in_%_of_r²SCAN's_distance": {"ZBL": 61.7, "Kr–C": 37.6, "Molière": 38.0}, "of_the_methods_but_Hartree–Fock": {"spread_in_%_of_r²SCAN's_distance": 3.5, "against_ZBL": "all stop the atoms closer together"}}, {"energy_eV": 3, "distance_Å": {"r²SCAN": 1.595, "LDA": 1.549, "PBE0": 1.597, "ωB97M-V": 1.59, "Hartree–Fock": 1.712, "MP2": 1.577, "CCSD(T)": 1.591, "ZBL": 2.227, "Kr–C": 1.965, "Molière": 1.992}, "formulas'_errors_in_%_of_r²SCAN's_distance": {"ZBL": 39.6, "Kr–C": 23.2, "Molière": 24.9}, "of_the_methods_but_Hartree–Fock": {"spread_in_%_of_r²SCAN's_distance": 3.0, "against_ZBL": "all stop the atoms closer together"}}, {"energy_eV": 10, "distance_Å": {"r²SCAN": 1.477, "LDA": 1.447, "PBE0": 1.479, "ωB97M-V": 1.475, "Hartree–Fock": 1.549, "MP2": 1.465, "CCSD(T)": 1.476, "ZBL": 1.795, "Kr–C": 1.646, "Molière": 1.692}, "formulas'_errors_in_%_of_r²SCAN's_distance": {"ZBL": 21.5, "Kr–C": 11.4, "Molière": 14.5}, "of_the_methods_but_Hartree–Fock": {"spread_in_%_of_r²SCAN's_distance": 2.1, "against_ZBL": "all stop the atoms closer together"}}, {"energy_eV": 30, "distance_Å": {"r²SCAN": 1.301, "LDA": 1.284, "PBE0": 1.301, "ωB97M-V": 1.3, "Hartree–Fock": 1.335, "MP2": 1.295, "CCSD(T)": 1.301, "ZBL": 1.448, "Kr–C": 1.365, "Molière": 1.424}, "formulas'_errors_in_%_of_r²SCAN's_distance": {"ZBL": 11.4, "Kr–C": 4.9, "Molière": 9.5}, "of_the_methods_but_Hartree–Fock": {"spread_in_%_of_r²SCAN's_distance": 1.4, "against_ZBL": "all stop the atoms closer together"}}, {"energy_eV": 100, "distance_Å": {"r²SCAN": 1.048, "LDA": 1.039, "PBE0": 1.048, "ωB97M-V": 1.048, "Hartree–Fock": 1.062, "MP2": 1.043, "CCSD(T)": 1.048, "ZBL": 1.117, "Kr–C": 1.071, "Molière": 1.141}, "formulas'_errors_in_%_of_r²SCAN's_distance": {"ZBL": 6.7, "Kr–C": 2.3, "Molière": 8.9}, "of_the_methods_but_Hartree–Fock": {"spread_in_%_of_r²SCAN's_distance": 0.9, "against_ZBL": "all stop the atoms closer together"}}, {"energy_eV": 300, "distance_Å": {"r²SCAN": 0.815, "LDA": 0.812, "PBE0": 0.815, "ωB97M-V": 0.816, "Hartree–Fock": 0.82, "MP2": 0.814, "CCSD(T)": 0.816, "ZBL": 0.855, "Kr–C": 0.826, "Molière": 0.895}, "formulas'_errors_in_%_of_r²SCAN's_distance": {"ZBL": 4.9, "Kr–C": 1.3, "Molière": 9.7}, "of_the_methods_but_Hartree–Fock": {"spread_in_%_of_r²SCAN's_distance": 0.5, "against_ZBL": "all stop the atoms closer together"}}, {"energy_eV": 1000, "distance_Å": {"r²SCAN": 0.58, "LDA": 0.579, "PBE0": 0.58, "ωB97M-V": 0.58, "Hartree–Fock": 0.581, "MP2": 0.58, "CCSD(T)": 0.58, "ZBL": 0.609, "Kr–C": 0.591, "Molière": 0.643}, "formulas'_errors_in_%_of_r²SCAN's_distance": {"ZBL": 5.0, "Kr–C": 1.9, "Molière": 10.9}, "of_the_methods_but_Hartree–Fock": {"spread_in_%_of_r²SCAN's_distance": 0.2, "against_ZBL": "all stop the atoms closer together"}}, {"energy_eV": 3000, "distance_Å": {"r²SCAN": 0.4101, "LDA": 0.4096, "PBE0": 0.41, "ωB97M-V": 0.4101, "Hartree–Fock": 0.4104, "ZBL": 0.425, "Kr–C": 0.4143, "Molière": 0.4398}, "formulas'_errors_in_%_of_r²SCAN's_distance": {"ZBL": 3.6, "Kr–C": 1.0, "Molière": 7.2}, "of_the_methods_but_Hartree–Fock": {"spread_in_%_of_r²SCAN's_distance": 0.1, "against_ZBL": "all stop the atoms closer together"}}]}, "momentum_transfer_cross_section": {"about": "The classical scattering integral of 1 − cos θ over the impact area, at that energy in the centre-of-mass frame, by our own quadrature. A calculated curve counts only where it's positive, so the pair's attraction is left out. The nuclear stopping is the energy that the moving atom loses to one at rest, integrated over the impact area, and so is that area times half its loss in a head-on collision. It's for the elements' mean masses, and leaves out electronic stopping.", "values": [{"energy_eV": 100, "area_Å²": {"r²SCAN": 4.03, "LDA": 3.96, "PBE0": 4.04, "ωB97M-V": 4.04, "Hartree–Fock": 4.16, "MP2": 4.0, "CCSD(T)": 4.04, "ZBL": 4.59, "Kr–C": 4.19, "Molière": 4.68}, "formulas'_errors_in_%_of_r²SCAN's_area": {"ZBL": 13.7, "Kr–C": 3.8, "Molière": 16.1}, "nuclear_stopping": {"S on W": {"energy_in_the_laboratory_eV": 117, "eV_Å²": {"r²SCAN": 120.0, "ZBL": 136.0}}, "W on S": {"energy_in_the_laboratory_eV": 673, "eV_Å²": {"r²SCAN": 687.0, "ZBL": 781.0}}}}, {"energy_eV": 300, "area_Å²": {"r²SCAN": 2.51, "LDA": 2.49, "PBE0": 2.51, "ωB97M-V": 2.51, "Hartree–Fock": 2.55, "MP2": 2.5, "CCSD(T)": 2.51, "ZBL": 2.76, "Kr–C": 2.57, "Molière": 2.98}, "formulas'_errors_in_%_of_r²SCAN's_area": {"ZBL": 9.8, "Kr–C": 2.3, "Molière": 18.6}, "nuclear_stopping": {"S on W": {"energy_in_the_laboratory_eV": 352, "eV_Å²": {"r²SCAN": 224.0, "ZBL": 246.0}}, "W on S": {"energy_in_the_laboratory_eV": 2020, "eV_Å²": {"r²SCAN": 1280.0, "ZBL": 1410.0}}}}, {"energy_eV": 1000, "area_Å²": {"r²SCAN": 1.33, "LDA": 1.32, "PBE0": 1.33, "ωB97M-V": 1.33, "Hartree–Fock": 1.33, "MP2": 1.33, "CCSD(T)": 1.33, "ZBL": 1.46, "Kr–C": 1.37, "Molière": 1.62}, "formulas'_errors_in_%_of_r²SCAN's_area": {"ZBL": 9.5, "Kr–C": 2.9, "Molière": 22.1}, "nuclear_stopping": {"S on W": {"energy_in_the_laboratory_eV": 1174, "eV_Å²": {"r²SCAN": 395.0, "ZBL": 432.0}}, "W on S": {"energy_in_the_laboratory_eV": 6734, "eV_Å²": {"r²SCAN": 2270.0, "ZBL": 2480.0}}}}, {"energy_eV": 3000, "area_Å²": {"r²SCAN": 0.683, "LDA": 0.681, "PBE0": 0.683, "ωB97M-V": 0.683, "Hartree–Fock": 0.684, "ZBL": 0.741, "Kr–C": 0.702, "Molière": 0.816}, "formulas'_errors_in_%_of_r²SCAN's_area": {"ZBL": 8.5, "Kr–C": 2.8, "Molière": 19.4}, "nuclear_stopping": {"S on W": {"energy_in_the_laboratory_eV": 3523, "eV_Å²": {"r²SCAN": 609.0, "ZBL": 660.0}}, "W on S": {"energy_in_the_laboratory_eV": 20203, "eV_Å²": {"r²SCAN": 3490.0, "ZBL": 3790.0}}}}]}, "electronic_states": {"about": "In r²SCAN. The screening is the energy as a share of the bare nuclei's repulsion. The spin is the excess of electrons with one spin over those with the other, or 2S. Where S² is well over S(S + 1), the determinant mixes several spin states, and its spin needn't be the true ground state's. Other methods' spins are given where their lowest configuration's differs. A dipole is positive if the second atom's end is. The next configuration's energy is over the lowest's, and is given only where one that was run lies within 1 eV. It has to differ in its numbers of σ, π, δ or φ electrons, or of doubly filled orbitals.", "values": [{"distance_Å": 0.25, "screening": 0.16, "electrons": "34 σ, 36 π, 16 δ, 4 φ", "spin": 0, "S²": 0.0, "highest_filled_level_eV": -4.57, "dipole_D": -0.7, "starts_tried": 7}, {"distance_Å": 0.3, "screening": 0.122, "electrons": "33 σ, 37 π, 16 δ, 4 φ", "spin": 2, "S²": 2.01, "highest_filled_level_eV": -3.4, "dipole_D": -2.31, "next_configuration_eV": 0.66, "starts_tried": 12}, {"distance_Å": 0.35, "screening": 0.0954, "electrons": "32 σ, 38 π, 16 δ, 4 φ", "spin": 2, "S²": 2.01, "highest_filled_level_eV": -3.96, "dipole_D": -1.82, "next_configuration_eV": 0.14, "starts_tried": 12}, {"distance_Å": 0.4, "screening": 0.0756, "electrons": "34 σ, 36 π, 16 δ, 4 φ", "spin": 0, "S²": 0.0, "highest_filled_level_eV": -3.46, "dipole_D": -3.87, "spin_in_other_methods": {"Hartree–Fock": 2}, "next_configuration_eV": 0.2, "starts_tried": 13}, {"distance_Å": 0.45, "screening": 0.0601, "electrons": "34 σ, 36 π, 16 δ, 4 φ", "spin": 0, "S²": 0.0, "highest_filled_level_eV": -4.4, "dipole_D": -3.01, "starts_tried": 8}, {"distance_Å": 0.5, "screening": 0.0479, "electrons": "34 σ, 36 π, 16 δ, 4 φ", "spin": 0, "S²": 0.0, "highest_filled_level_eV": -4.33, "dipole_D": -2.77, "next_configuration_eV": 0.9, "starts_tried": 7}, {"distance_Å": 0.6, "screening": 0.0314, "electrons": "34 σ, 36 π, 16 δ, 4 φ", "spin": 0, "S²": 0.0, "highest_filled_level_eV": -4.28, "dipole_D": -2.53, "spin_in_other_methods": {"Hartree–Fock": 2}, "next_configuration_eV": 0.25, "starts_tried": 11}, {"distance_Å": 0.7, "screening": 0.0216, "electrons": "33 σ, 37 π, 16 δ, 4 φ", "spin": 2, "S²": 2.01, "highest_filled_level_eV": -4.05, "dipole_D": -0.33, "spin_in_other_methods": {"LDA": 0, "MP2": 0, "CCSD(T)": 0}, "next_configuration_eV": 0.19, "starts_tried": 11}, {"distance_Å": 0.8, "screening": 0.0152, "electrons": "34 σ, 36 π, 16 δ, 4 φ", "spin": 0, "S²": 0.0, "highest_filled_level_eV": -4.39, "dipole_D": -0.97, "spin_in_other_methods": {"Hartree–Fock": 2}, "next_configuration_eV": 0.1, "starts_tried": 11}, {"distance_Å": 0.9, "screening": 0.0105, "electrons": "34 σ, 36 π, 16 δ, 4 φ", "spin": 0, "S²": 0.0, "highest_filled_level_eV": -4.49, "dipole_D": 0.25, "spin_in_other_methods": {"Hartree–Fock": 2}, "next_configuration_eV": 0.71, "starts_tried": 14}, {"distance_Å": 1.0, "screening": 0.00728, "electrons": "34 σ, 36 π, 16 δ, 4 φ", "spin": 0, "S²": 0.0, "highest_filled_level_eV": -4.59, "dipole_D": 0.96, "starts_tried": 16}, {"distance_Å": 1.1, "screening": 0.00509, "electrons": "34 σ, 36 π, 16 δ, 4 φ", "spin": 0, "S²": 0.0, "highest_filled_level_eV": -3.67, "dipole_D": 0.96, "spin_in_other_methods": {"Hartree–Fock": 2}, "next_configuration_eV": 0.03, "starts_tried": 23}, {"distance_Å": 1.2, "screening": 0.00352, "electrons": "35 σ, 36 π, 15 δ, 4 φ", "spin": 2, "S²": 2.01, "highest_filled_level_eV": -4.0, "dipole_D": -0.87, "spin_in_other_methods": {"Hartree–Fock": 6}, "next_configuration_eV": 0.33, "starts_tried": 41}, {"distance_Å": 1.3, "screening": 0.0023, "electrons": "36 σ, 36 π, 14 δ, 4 φ", "spin": 0, "S²": 1.0, "highest_filled_level_eV": -4.89, "dipole_D": -0.48, "spin_in_other_methods": {"LDA": 2, "PBE0": 2, "ωB97M-V": 2, "Hartree–Fock": 2, "MP2": 2, "CCSD(T)": 2}, "next_configuration_eV": 0.8, "starts_tried": 39}, {"distance_Å": 1.4, "screening": 0.00139, "electrons": "36 σ, 36 π, 14 δ, 4 φ", "spin": 0, "S²": 1.01, "highest_filled_level_eV": -4.86, "dipole_D": 0.13, "spin_in_other_methods": {"LDA": 2, "PBE0": 2, "ωB97M-V": 2, "Hartree–Fock": 2, "MP2": 2, "CCSD(T)": 2}, "next_configuration_eV": 0.81, "starts_tried": 35}, {"distance_Å": 1.5, "screening": 0.000737, "electrons": "36 σ, 36 π, 14 δ, 4 φ", "spin": 0, "S²": 1.01, "highest_filled_level_eV": -4.72, "dipole_D": 0.52, "spin_in_other_methods": {"LDA": 2, "PBE0": 2, "ωB97M-V": 2, "Hartree–Fock": 2, "MP2": 2, "CCSD(T)": 2}, "next_configuration_eV": 0.83, "starts_tried": 37}, {"distance_Å": 1.6, "screening": 0.000262, "electrons": "36 σ, 36 π, 14 δ, 4 φ", "spin": 0, "S²": 1.01, "highest_filled_level_eV": -4.72, "dipole_D": 0.81, "spin_in_other_methods": {"LDA": 2, "PBE0": 2, "ωB97M-V": 2, "Hartree–Fock": 2, "MP2": 2, "CCSD(T)": 2}, "next_configuration_eV": 0.84, "starts_tried": 41}, {"distance_Å": 1.8, "screening": -0.000298, "electrons": "36 σ, 36 π, 14 δ, 4 φ", "spin": 0, "S²": 1.01, "highest_filled_level_eV": -4.95, "dipole_D": 1.34, "spin_in_other_methods": {"LDA": 2, "PBE0": 2, "ωB97M-V": 2, "Hartree–Fock": 4, "CCSD(T)": 2}, "next_configuration_eV": 0.36, "starts_tried": 42}, {"distance_Å": 2.0, "screening": -0.000526, "electrons": "35 σ, 37 π, 14 δ, 4 φ", "spin": 4, "S²": 6.05, "highest_filled_level_eV": -4.1, "dipole_D": 2.96, "spin_in_other_methods": {"LDA": 2, "PBE0": 2, "ωB97M-V": 2, "CCSD(T)": 2}, "next_configuration_eV": 0.17, "starts_tried": 38}]}, "convergence_with_the_basis": [{"distance_Å": 0.4, "r²SCAN_eV": {"double_zeta": 3253.2, "triple_zeta": 3222.8, "quadruple_zeta": 3218.6}, "triple_over_quadruple_in_%": 0.1}, {"distance_Å": 0.8, "r²SCAN_eV": {"double_zeta": 328.7, "triple_zeta": 323.0, "quadruple_zeta": 321.9}, "triple_over_quadruple_in_%": 0.3}, {"distance_Å": 1.3, "r²SCAN_eV": {"double_zeta": 30.88, "triple_zeta": 30.11, "quadruple_zeta": 29.88}, "triple_over_quadruple_in_%": 0.8}, {"distance_Å": 1.6, "r²SCAN_eV": {"double_zeta": 3.101, "triple_zeta": 2.788, "quadruple_zeta": 2.72}, "triple_over_quadruple_in_%": 2.5}], "against_VASP": {"about": "How close VASP's PAW files can come. These are other runs than those above: r²SCAN without spin and with Fermi smearing of 0.3 eV, for the pair and its atoms, so that both codes treat spin and occupations alike. The values are free energies. VASP had its PBE-made files, a cubic box of 11 Å and the stated cutoff. Its error is against PySCF with all electrons, and includes those of its frozen cores, its overlapping spheres, its cutoff and its box, and that of PySCF's basis. The box's reached 3.5% in tests with Cs, at 3 eV. VASP's error is given as a percentage only where the all-electron repulsion is over 3 eV. A null is a run that didn't converge or finish, as VASP's may not where its spheres overlap far.", "values": [{"distance_Å": 0.9, "all_electrons_eV": 196.3, "VASP_eV": {"S and W at 400 eV": 98.38, "S and W_sv at 400 eV": 145.8, "S_h and W_sv_GW at 900 eV": 182.1}, "error_in_%": {"S and W at 400 eV": -49.9, "S and W_sv at 400 eV": -25.7, "S_h and W_sv_GW at 900 eV": -7.2}}, {"distance_Å": 1.0, "all_electrons_eV": 121.1, "VASP_eV": {"S and W at 400 eV": 71.09, "S and W_sv at 400 eV": 96.38, "S_h and W_sv_GW at 900 eV": 115.3}, "error_in_%": {"S and W at 400 eV": -41.3, "S and W_sv at 400 eV": -20.4, "S_h and W_sv_GW at 900 eV": -4.8}}, {"distance_Å": 1.1, "all_electrons_eV": 75.65, "VASP_eV": {"S and W at 400 eV": 51.23, "S and W_sv at 400 eV": 63.67, "S_h and W_sv_GW at 900 eV": 73.25}, "error_in_%": {"S and W at 400 eV": -32.3, "S and W_sv at 400 eV": -15.8, "S_h and W_sv_GW at 900 eV": -3.2}}, {"distance_Å": 1.2, "all_electrons_eV": 46.92, "VASP_eV": {"S and W at 400 eV": 36.27, "S and W_sv at 400 eV": 41.46, "S_h and W_sv_GW at 900 eV": 46.05}, "error_in_%": {"S and W at 400 eV": -22.7, "S and W_sv at 400 eV": -11.6, "S_h and W_sv_GW at 900 eV": -1.9}}, {"distance_Å": 1.3, "all_electrons_eV": 27.41, "VASP_eV": {"S and W at 400 eV": 23.93, "S and W_sv at 400 eV": 25.32, "S_h and W_sv_GW at 900 eV": 27.24}, "error_in_%": {"S and W at 400 eV": -12.7, "S and W_sv at 400 eV": -7.6, "S_h and W_sv_GW at 900 eV": -0.6}}, {"distance_Å": 1.4, "all_electrons_eV": 14.35, "VASP_eV": {"S and W at 400 eV": 13.74, "S and W_sv at 400 eV": 13.55, "S_h and W_sv_GW at 900 eV": 14.35}, "error_in_%": {"S and W at 400 eV": -4.3, "S and W_sv at 400 eV": -5.6, "S_h and W_sv_GW at 900 eV": 0.0}}, {"distance_Å": 1.5, "all_electrons_eV": 5.78, "VASP_eV": {"S and W at 400 eV": 5.934, "S and W_sv at 400 eV": 5.423, "S_h and W_sv_GW at 900 eV": 5.789}, "error_in_%": {"S and W at 400 eV": 2.7, "S and W_sv at 400 eV": -6.2, "S_h and W_sv_GW at 900 eV": 0.1}}, {"distance_Å": 1.6, "all_electrons_eV": 0.217, "VASP_eV": {"S and W at 400 eV": 0.429, "S and W_sv at 400 eV": 0.043, "S_h and W_sv_GW at 900 eV": 0.208}}, {"distance_Å": 1.8, "all_electrons_eV": -5.371, "VASP_eV": {"S and W at 400 eV": -5.306, "S and W_sv at 400 eV": -5.395, "S_h and W_sv_GW at 900 eV": -5.386}}, {"distance_Å": 2.0, "all_electrons_eV": -6.929, "VASP_eV": {"S and W at 400 eV": -6.905, "S and W_sv at 400 eV": -6.917, "S_h and W_sv_GW at 900 eV": -6.932}}, {"distance_Å": 2.2, "all_electrons_eV": -6.68, "VASP_eV": {"S and W at 400 eV": -6.643, "S and W_sv at 400 eV": -6.662, "S_h and W_sv_GW at 900 eV": -6.671}}]}, "notes_on_the_results": {"doubts": ["At 1.8, 2 Å a coupled-cluster amplitude is over 0.25, so one determinant describes the pair poorly, and MP2 and CCSD(T) are less sure there."]}, "run_times": ["a free atom's levels in PySCF, in r²SCAN and then Hartree–Fock, to choose its frozen core, 2 runs (1 atoms): 3 to 18 s each on 16 vCPUs (AMD EPYC).", "all-electron runs of a free atom in PySCF: a search of its configurations in r²SCAN, and then LDA, PBE0, ωB97M-V, Hartree–Fock, MP2 and CCSD(T), 2 runs (1 atoms): 8 to 309 s each on 16 vCPUs (AMD EPYC, Intel Xeon).", "all-electron runs of the pair at each distance in PySCF: a search of its configurations in r²SCAN, and then LDA, PBE0, ωB97M-V, Hartree–Fock, MP2 and CCSD(T) (2 atoms): 5,373 s on 32 vCPUs (Intel Xeon).", "a search of the pair's configurations, in all-electron Hartree–Fock in PySCF (2 atoms): 2,209 s on 16 vCPUs (Intel Xeon).", "all-electron runs of a free atom in PySCF, from each high-spin filling of its s and d orbitals: r²SCAN, LDA, PBE0, ωB97M-V, Hartree–Fock, MP2 and CCSD(T) (1 atoms): 292 s on 16 vCPUs (Intel Xeon).", "all-electron r²SCAN single points without spin in PySCF, of the pair and its atoms (2 atoms): 168 s on 16 vCPUs (AMD EPYC)."]}